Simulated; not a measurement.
{"material": "amorphous SiO₂/largely crystalline HfO₂ with an oxide layer of 75% Sr and 25% In", "family": "dipole layers between amorphous silica and largely crystalline hafnia", "design": {"dopant": "Sr", "codopant": "In", "share": 25}, "added_cations_1e14_per_cm2": {"In": 1.81, "Sr": 5.44}, "method": "Learned potentials made this structure. NEP89 quenched the two films, and PET-MAD relaxed them, and then, with every mass set to 25 u, melted the middle of the stack at 5000 K, held it at 3200 K for 4.5 ps, cooled it to 1400 K in 9 ps and then to 100 K, and relaxed it. r²SCAN at 500 eV (PAW, Γ point, dipole correction) then relaxed it for up to 12 steps, towards 0.12 eV/Å. Atoms tagged 0 stayed where the potentials put them, and those tagged 2 moved as one body. The undoped stacks' and crystalline oxides' values were calculated beforehand in the DFT code, with the same PAW files. A threshold shift is the vacuum step of a blank, which is the same stack with a layer of HfO₂, less this stack's.", "check_against_measurements": "This method missed its check: for six elements, differences between mean shifts were 0.32 V off, where 0.25 was allowed and predicting no change gives 0.44. That supports a large change's direction, and not its size. The other quantities are unchecked. No measured shift was compared for In. Measured with Sr alone, in other stacks: the most negative of five caps of unknown dose (Kirsch et al., Applied Physics Letters, 2008), whose shifts were 0.25 to 0.6 V in size (Sivasubramani et al., VLSI Symposium 2007).", "limits": "There is no silicon channel, gate metal or fixed charge, and the layer was put at the interface by hand. The potentials have no explicit long-range electrostatics. PET-MAD's energies favour large dipoles more than r²SCAN's do, so it probably exaggerates differences between layers. The slab's free faces can set its gap. The melt's height is fixed by an assumed volume for each oxide, which the added thickness mostly repeats.", "note": "This is one small glass. Its step scatters from glass to glass by 0.6 to 1.2 V, depending on the layer, so only the mean of many is a prediction. A state's shares are as the DFT code divides it among the atoms, and another division would give other shares.", "zero_of_the_shifts": "The blank only adds HfO₂ to HfO₂, which should shift nothing, yet its vacuum step lies 0.26 ± 0.05 V from that of the stack with no layer, for an unknown cause. So the zero of these shifts is unsure by about that much, and those from the blank were mostly more negative than the measured ones.", "threshold_shift_of_all_cells_V": {"mean": -1.067, "standard_error": 0.08, "cells": 127, "mean_from_the_stack_with_no_layer": -0.805}, "r2SCAN": {"vacuum_step_hafnia_less_silica_eV": 1.676, "slab_gap_eV": 2.266, "highest_filled_state_shares": {"O": 0.94, "Si": 0.0, "Hf": 0.06, "Sr": 0.0, "In": 0.0}, "lowest_empty_state_shares": {"O": 0.64, "Si": 0.12, "Hf": 0.01, "Sr": 0.08, "In": 0.15}, "threshold_shift_V": -2.766, "largest_force_left_eV_per_angstrom": 0.106, "dopants": {"In": {"effective_coordination_number": 3.96, "oxygen_bond_angstrom": 2.044, "share_of_its_oxygens_on_Si": 0.62, "share_of_its_oxygens_on_Hf": 0.38}, "Sr": {"effective_coordination_number": 4.91, "oxygen_bond_angstrom": 2.536, "share_of_its_oxygens_on_Si": 0.28, "share_of_its_oxygens_on_Hf": 0.72}}, "Si_O_Si_bridges": 44, "oxygens_on_one_Si": 8, "O_O_bonds": 0}, "structure_from_the_learned_potentials": {"cell_angstrom": [10.5, 10.5, 29.0], "elements": "O O O Si O O Si Si O O O O O O Si O O Si Si O O O Si O O Si Si Si Si O O O Si Si O O O O O O O O O Si O Si O O O O O O Si Si Si O Si O Si O Si O O Si O Si Si O O O O O O O Hf Hf O O O Hf O O O Hf O Hf Hf O O O O Hf O Hf O O Hf O Hf O Hf O O Hf O Hf O O O O O O Hf O O O O Hf Hf Hf O O O O O Hf O Hf O O O Hf Hf Hf O O Hf O Hf O O O O O O Sr Sr Sr Sr O O O O Sr O In O In O O Sr", "tags": "01010100010011000111100111110000001010000111001100110011100000001111001121211112211112222111111121111222212212222111221122211112121121122122112111111111111111111", "positions_angstrom": [[1.491, 1.993, 8.702], [1.804, 3.98, 10.159], [9.067, 2.102, 5.196], [4.193, 10.248, 12.73], [9.126, 8.83, 7.354], [10.458, 4.12, 12.136], [10.117, 4.784, 8.078], [3.852, 3.66, 6.365], [1.049, 8.034, 7.421], [5.457, 8.52, 9.5], [8.272, 7.332, 5.354], [5.706, 0.946, 7.923], [7.375, 2.163, 9.686], [0.168, 10.229, 8.796], [5.2, 6.271, 6.98], [8.322, 10.027, 5.159], [3.523, 3.583, 7.926], [0.656, 1.003, 9.662], [0.269, 3.723, 10.605], [7.936, 4.112, 11.57], [7.033, 8.066, 11.452], [2.605, 4.09, 5.453], [10.39, 8.672, 8.357], [1.238, 0.477, 11.052], [9.477, 9.031, 12.113], [7.455, 2.497, 11.309], [6.337, 9.226, 10.639], [9.082, 4.979, 12.48], [1.323, 4.971, 5.828], [8.034, 4.657, 5.55], [4.728, 7.453, 5.974], [4.507, 6.543, 8.427], [7.152, 0.854, 8.675], [3.943, 8.838, 6.27], [3.05, 7.689, 10.289], [4.949, 4.838, 6.276], [9.918, 4.777, 9.651], [9.481, 3.463, 7.374], [6.614, 1.457, 5.478], [8.233, 0.871, 7.456], [0.058, 4.29, 5.088], [7.339, 10.12, 9.7], [3.927, 3.999, 12.401], [4.031, 7.952, 9.073], [1.112, 4.947, 7.456], [1.286, 8.006, 5.808], [10.148, 2.234, 10.267], [3.805, 2.371, 10.241], [4.82, 10.1, 5.843], [6.773, 6.34, 7.241], [5.94, 2.474, 11.848], [9.994, 7.833, 9.696], [9.26, 3.594, 5.757], [5.319, 1.043, 6.333], [2.717, 2.985, 9.21], [2.944, 9.316, 12.317], [4.324, 2.605, 11.786], [9.29, 6.03, 7.439], [9.034, 8.709, 5.73], [0.013, 8.662, 5.08], [8.076, 6.075, 6.357], [2.578, 8.879, 5.42], [1.52, 6.485, 5.331], [8.101, 0.973, 5.833], [5.431, 10.13, 11.634], [2.653, 7.766, 11.896], [10.074, 7.758, 11.37], [1.067, 7.441, 11.851], [3.565, 8.89, 7.849], [4.25, 2.17, 5.937], [3.8, 1.343, 12.722], [8.283, 1.468, 12.239], [6.917, 5.365, 23.213], [8.118, 9.192, 18.801], [4.205, 5.602, 23.313], [4.714, 9.002, 19.598], [10.126, 0.358, 14.29], [1.209, 2.128, 17.282], [4.771, 6.209, 15.571], [4.321, 1.699, 23.353], [8.229, 0.25, 23.355], [2.429, 6.402, 20.332], [4.734, 7.035, 18.956], [8.732, 7.592, 19.758], [4.187, 1.763, 17.674], [6.986, 7.292, 22.527], [1.422, 3.558, 21.744], [5.283, 7.315, 23.746], [0.002, 3.482, 23.332], [2.282, 5.361, 17.819], [2.081, 3.941, 19.892], [0.758, 5.556, 19.238], [1.605, 0.334, 19.673], [0.088, 9.517, 15.679], [8.276, 1.276, 21.034], [1.884, 10.123, 16.263], [9.579, 9.073, 23.148], [3.666, 9.521, 18.078], [3.862, 5.101, 19.555], [7.658, 5.434, 16.53], [8.146, 4.53, 18.384], [8.045, 8.05, 23.92], [8.332, 6.175, 21.382], [9.195, 5.102, 22.907], [5.712, 1.949, 21.92], [1.749, 3.874, 16.607], [2.735, 2.109, 22.271], [4.915, 5.389, 21.498], [7.048, 0.495, 15.638], [2.35, 5.015, 22.75], [2.999, 10.491, 23.512], [8.504, 9.006, 21.438], [6.407, 3.871, 21.765], [5.999, 8.354, 16.898], [3.431, 9.419, 21.12], [0.098, 5.089, 21.309], [10.278, 6.762, 23.393], [4.194, 8.929, 22.983], [5.902, 6.317, 17.274], [7.603, 9.542, 16.918], [4.652, 3.65, 23.828], [5.513, 0.01, 23.473], [8.04, 3.289, 22.811], [7.336, 6.361, 18.941], [0.131, 7.313, 20.112], [9.532, 6.258, 15.846], [9.759, 6.371, 17.894], [9.406, 1.794, 22.69], [8.818, 5.311, 13.985], [0.227, 0.344, 23.3], [0.061, 4.495, 15.844], [5.725, 2.33, 18.907], [6.849, 0.109, 21.847], [2.472, 0.652, 17.955], [4.651, 3.318, 20.198], [2.898, 7.342, 23.209], [1.708, 0.213, 21.779], [3.13, 3.634, 15.228], [1.314, 6.82, 22.001], [5.819, 8.763, 21.58], [0.364, 1.841, 21.26], [9.979, 3.95, 18.812], [0.856, 8.789, 22.116], [0.564, 7.552, 15.451], [9.179, 6.401, 11.639], [9.748, 1.38, 19.143], [3.59, 8.355, 15.873], [4.837, 1.646, 15.339], [7.328, 9.374, 13.661], [7.465, 2.665, 17.699], [4.757, 9.889, 14.178], [8.608, 8.365, 15.61], [5.806, 0.316, 19.657], [7.428, 6.282, 9.932], [9.53, 0.045, 16.985], [10.13, 0.503, 12.296], [3.404, 6.848, 12.94], [3.857, 5.181, 14.062], [5.231, 4.54, 18.034], [7.223, 3.725, 20.002], [8.943, 2.145, 15.714]]}, "structure_after_r2SCAN": {"cell_angstrom": [10.5, 10.5, 29.0], "elements": "O O O Si O O Si Si O O O O O O Si O O Si Si O O O Si O O Si Si Si Si O O O Si Si O O O O O O O O O Si O Si O O O O O O Si Si Si O Si O Si O Si O O Si O Si Si O O O O O O O Hf Hf O O O Hf O O O Hf O Hf Hf O O O O Hf O Hf O O Hf O Hf O Hf O O Hf O Hf O O O O O O Hf O O O O Hf Hf Hf O O O O O Hf O Hf O O O Hf Hf Hf O O Hf O Hf O O O O O O Sr Sr Sr Sr O O O O Sr O In O In O O Sr", "tags": "01010100010011000111100111110000001010000111001100110011100000001111001121211112211112222111111121111222212212222111221122211112121121122122112111111111111111111", "positions_angstrom": [[1.491, 1.993, 8.702], [1.845, 3.941, 10.186], [9.067, 2.102, 5.196], [4.182, 10.297, 12.702], [9.126, 8.83, 7.354], [10.47, 4.105, 12.11], [10.117, 4.784, 8.078], [3.852, 3.66, 6.365], [1.049, 8.034, 7.421], [5.564, 8.475, 9.368], [8.272, 7.332, 5.354], [5.706, 0.946, 7.923], [7.387, 2.173, 9.643], [0.164, 10.237, 8.757], [5.2, 6.271, 6.98], [8.322, 10.027, 5.159], [3.523, 3.583, 7.926], [0.633, 1.003, 9.651], [0.294, 3.7, 10.588], [7.93, 4.068, 11.512], [6.891, 8.065, 11.471], [2.605, 4.09, 5.453], [10.39, 8.672, 8.357], [1.211, 0.442, 11.024], [9.395, 8.952, 12.007], [7.505, 2.44, 11.282], [6.288, 9.239, 10.599], [9.078, 4.927, 12.422], [1.323, 4.971, 5.828], [8.034, 4.657, 5.55], [4.728, 7.453, 5.974], [4.507, 6.543, 8.427], [7.152, 0.854, 8.675], [3.943, 8.838, 6.27], [3.155, 7.787, 10.344], [4.949, 4.838, 6.276], [9.972, 4.769, 9.643], [9.481, 3.463, 7.374], [6.614, 1.457, 5.478], [8.233, 0.871, 7.456], [0.058, 4.29, 5.088], [7.339, 10.135, 9.716], [4.129, 4.066, 12.166], [4.075, 7.974, 9.074], [1.112, 4.947, 7.456], [1.286, 8.006, 5.808], [10.145, 2.241, 10.215], [3.87, 2.325, 10.165], [4.82, 10.1, 5.843], [6.773, 6.34, 7.241], [5.995, 2.331, 11.822], [10.054, 7.797, 9.658], [9.26, 3.594, 5.757], [5.319, 1.043, 6.333], [2.734, 2.956, 9.214], [2.896, 9.32, 12.454], [4.39, 2.569, 11.718], [9.29, 6.03, 7.439], [9.034, 8.709, 5.73], [0.013, 8.662, 5.08], [8.076, 6.075, 6.357], [2.578, 8.879, 5.42], [1.52, 6.485, 5.331], [8.101, 0.973, 5.833], [5.231, 10.121, 11.425], [2.656, 7.793, 11.938], [10.065, 7.693, 11.314], [1.073, 7.45, 11.811], [3.565, 8.89, 7.849], [4.25, 2.17, 5.937], [3.752, 1.374, 12.634], [8.392, 1.457, 12.182], [6.919, 4.824, 23.119], [8.31, 8.75, 18.744], [4.207, 5.061, 23.218], [4.668, 8.484, 19.534], [10.244, 0.015, 14.275], [1.322, 1.739, 16.991], [4.854, 6.004, 15.422], [4.324, 1.158, 23.258], [8.231, -0.291, 23.26], [2.424, 5.848, 20.218], [4.729, 6.57, 18.858], [8.766, 7.078, 19.683], [4.293, 1.284, 17.586], [6.988, 6.751, 22.432], [1.425, 3.017, 21.649], [5.285, 6.774, 23.651], [0.005, 2.941, 23.238], [2.265, 4.841, 17.706], [2.06, 3.4, 19.772], [0.737, 4.994, 19.141], [1.667, -0.095, 19.519], [0.189, 9.059, 15.582], [8.266, 0.751, 20.932], [1.957, 9.674, 16.149], [9.581, 8.531, 23.054], [3.701, 9.105, 18.0], [3.852, 4.571, 19.437], [7.645, 4.968, 16.424], [8.041, 4.009, 18.263], [8.047, 7.509, 23.825], [8.334, 5.634, 21.287], [9.197, 4.56, 22.812], [5.714, 1.407, 21.825], [1.82, 3.503, 16.343], [2.738, 1.567, 22.176], [4.917, 4.848, 21.404], [7.277, 0.087, 15.59], [2.353, 4.473, 22.655], [3.002, 9.95, 23.418], [8.506, 8.464, 21.343], [6.409, 3.329, 21.67], [6.106, 7.99, 16.834], [3.396, 8.889, 21.028], [0.084, 4.519, 21.186], [10.28, 6.22, 23.298], [4.196, 8.388, 22.888], [5.912, 5.921, 17.206], [7.737, 9.13, 16.903], [4.654, 3.108, 23.733], [5.515, -0.532, 23.378], [8.042, 2.748, 22.717], [7.336, 5.89, 18.834], [0.144, 6.752, 20.042], [9.56, 5.866, 15.804], [9.774, 5.897, 17.819], [9.408, 1.253, 22.595], [8.741, 5.248, 13.902], [0.229, -0.197, 23.205], [0.087, 4.084, 15.622], [5.769, 1.712, 18.935], [6.851, -0.432, 21.752], [2.531, 0.245, 17.81], [4.617, 2.785, 20.059], [2.9, 6.801, 23.114], [1.71, -0.329, 21.685], [3.258, 3.394, 14.999], [1.317, 6.278, 21.906], [5.822, 8.222, 21.485], [0.368, 1.295, 21.174], [9.88, 3.395, 18.593], [0.859, 8.247, 22.021], [0.615, 7.098, 15.331], [9.145, 6.349, 11.563], [9.795, 0.806, 19.124], [3.854, 8.22, 15.707], [5.403, 1.704, 15.533], [7.323, 8.989, 13.744], [7.287, 2.18, 17.493], [4.914, 9.951, 14.073], [8.684, 7.941, 15.568], [5.85, -0.256, 19.6], [7.076, 6.15, 10.147], [9.696, -0.424, 16.943], [10.153, 0.36, 12.333], [3.408, 6.812, 12.924], [3.867, 5.046, 13.949], [5.206, 4.154, 17.865], [7.186, 3.157, 19.876], [9.27, 1.729, 15.842]]}, "run_times": ["melt and quench of 2 cells with the learned potential PET-MAD, 64 runs (161 atoms): 3,834 to 8,552 s each on 4 vCPUs (AMD EPYC).", "r²SCAN relaxation, 128 runs (161 atoms): 103 to 1,333 s each on 16 vCPUs (AMD EPYC, Intel Xeon).", "HSE06 single point, 4 runs (161 atoms): 414 to 574 s each on 16 vCPUs (AMD EPYC)."]}